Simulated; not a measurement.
{"film": "Ru", "face": "Ru(0001)", "precursor": "Ru(CH2CHCH2)2(cod)", "co_reactants": ["N2H4"], "abbreviations": {"cod": "1,5-cyclooctadiene, C8H12"}, "about": "A calculated cycle of thermal atomic layer deposition (ALD), in growth on one face of the film itself, so it says nothing of nucleation on another material. Its values are calculated, and use a measurement only where they say so. The precursor and the process may never have been tried, and volatility wasn't calculated. * marks an adsorbed species, (g) a gas and (s) a solid. Formulas show which atoms are joined, and no multiple bonds.", "caveat": "In rev-vdW-DF2's tests of this slab with Cl, CO and an adatom, a finer k-mesh than the energies' moved an energy of adsorption by up to 0.01 eV (0.5%), a wider cell (where the site was the same) by 0.01 eV (0.6%), and more held layers by 0.07 eV (3.3%), where the percentages are of those energies' mean size.", "series": ["Thermal ALD on Ru(0001) with N2H4, in which the metal's precursor changes", "Thermal ALD on Ru(0001) from Ru(CH2CHCH2)2(cod), in which the co-reactant changes", "Thermal ALD from Ru(CH2CHCH2)2(cod) and N2H4, in which the film or its face changes"], "conditions": "Ru(CH2CHCH2)2(cod) at 10 Pa for 2 s, then N2H4 at 100 Pa for 10 s, each followed by 5 s in vacuum.", "method": {"slab": "The slab was cut from the crystal at rev-vdW-DF2's lattice (a = 2.711, c = 4.276 Å), and is 6.4 Å thick, with its lowest 50% of atoms held.", "dft": "Plane-wave PAW DFT in our DFT code. Each adsorbed fragment and each step was calculated alone on a slab about 11 to 14 Å wide. Learned potentials proposed poses and paths, and rev-vdW-DF2 gave the structures and the adsorbates' harmonic vibrations. r²SCAN+rVV10, optB88-vdW and RPBE are single points on those. optB88-vdW is close kin to rev-vdW-DF2, so their agreement shows little. RPBE has no dispersion, and can leave a molecule unbound on those structures, which acts as a false barrier to its landing, so its kinetics means little for bulky precursors.", "network": "The steps were listed by rule: the loss of each ligand, the scissions of small fragments, chosen transfers of H and of ligands, and the ways to volatile products. A step outside that list may be faster. A metal complex or silane that any of our cycles doses is taken only in the pose in which it lands, even where a step makes it on the face. Some have a form that is lower by 0.2 to about 2 eV, so such a step can be far too slow. A larger ligand breaks down only by the one or two routes that a rough search with the learned potential PET-MAD found easiest, and takes H in one order. That choice matters: for one Ru precursor, adding other cycles' carbon fragments cut the growth 7 to 600 times, and the precursor's own deposition thousands of times.", "rates": "Harmonic transition-state theory, on the adsorbates' own modes less a saddle's lowest, with those under 50 cm⁻¹ raised to that, and ideal gases with their full entropy. There's no tunnelling, and equivalent paths count once. Diffusion and a molecule's landing in its adsorbed state are assumed to have no barrier. An atom joins or leaves a solid, with no barrier, as a bare adatom. On a flat face a lone one usually lies well above the solid, so the last ligand may leave more easily at a real step or island. A metal atom can also do so with one of the face's O, as at a kink, and in a further run with one halogen. Either can give etching, which may or may not be real. Where DFT's layers of a compound film's own elements, or of Al or Zn, gather into islands, atoms also pass straight between those and the solids, which can speed etching as well as growth, though a step's values are a lone adatom's. Other atoms first have to leave theirs.", "simulation": "Our own mean-field rate equations, with 15 sites a nm² and nothing fitted to measurements, ran from the clean face for up to 100 cycles. Residues can go on building up for thousands, so even a growth that isn't marked as still changing may later fall, or stop. By-products never return, one with a metal, Si or B but no C or H leaves no faster than its vapour pressure in that functional allows (where it isn't also a reactant, and the calculated solids and 100 Pa of O2 can make it up; RPBE's is often many powers of ten above the others', and can give false etching), and the face keeps its structure. In a cycle, residues stay on top and block the face, and a solid that their chemical potentials favour is only noted. The precursor was also run by itself, on the steps that all its cycles on this face share, and once more with its metal's carbides, nitrides, oxides and phosphides free to grow and one atomic layer of the film within reach. Any carbon of its own can also become graphite, with no barrier, in a third such run, and in no other. In those three its own O, and its N except on a nitride, are crowded as its other fragments are. No other solid has a surface of its own, so the model can miss the growth of an oxide that ends a real window. The cycles ended sooner only where they repeated exactly, or were very slow to integrate. Any others are marked as still changing if their deposit varied by over 5% plus 0.005 atoms a nm² in the last 30, unless they swing. A swing's mean can depend on the time steps. Bare foreign adatoms that are under 1e-20 a site name no solid, unless the face also holds islands of them, or bare carbon chains.", "crowding": "A fragment's binding weakens as in DFT's layers of it, or of one with the same two or more atoms other than H, and steeply beyond the densest, which a small cell can make too sharp for a large ligand. Any other, and NH3, is raised by the layer's spreading pressure times its van der Waals footprint, and if it's volatile by at most its binding. Any attraction in DFT's layers is left out, unless single atoms gather into islands. A gas with a calculated vapour pressure counts as volatile above 1e-4 Pa, a sharp switch that can itself start or stop the growth. Only this cycle's own layers lend their curves, so another cycle on this face may crowd the same fragment differently. A molecule that may lie on top of the layer takes almost no room, so one that evaporates slowly can pile up past a layer. A metal complex's saddle is raised as its reactants are, and any other by the mean of its two sides. There are no hydrogen bonds between unlike species, so NH3 and H2O are hindered too much. In 5678 of our rev-vdW-DF2 calculations of a fragment or a saddle in a layer of another, made after this rule was chosen, the mean rise was 0.52 eV, and 0.80 eV by this rule, whose mean error was 0.50 eV (77% of the rises' mean size). 40% of those layers were of O, CO, Cl or F, and 75% on pure metals. A full layer can jam, since a step's products need their whole size in it, which can give a false lack of growth. Growth can be very sensitive to those sizes: making one residue 7% smaller cut one cycle's a hundredfold, and giving fragments that differ only in H their own sizes, in place of one, moved some onsets by over 200 K, in several functionals alike. The model also assumes that H crowds only H, that bare metal atoms crowd only each other, that a co-reactant's own O, N, halogen, Si, B, Al or Zn species crowd only each other (but for O beside a halide or oxide precursor), and that all the rest crowd each other. In DFT's layers those groups do crowd each other. The assumption stands in for a real layer's defects and for reactions on top of it, so the groups' amounts can add up to more than a real face holds. One further run has a single group. Where a layer was calculated in two cells, and its lone fragment binds more strongly in the wider one than in the narrower, that gain is left out, as is any smaller repulsion."}, "checks_against_measurements": ["This model missed our pass mark against published processes (70% of each outcome right, and temperatures within 50 K, better than guessing their median and 75% in order). So did an earlier version, whose cases guided its changes. It ran at its own doses, on flat faces, and is fitted to no case, but wasn't built blind to any. Growth counted, self-limited or not, at any temperature that the paper tried, unless one foreign solid stayed favoured. The figures are rev-vdW-DF2's. Its new cases are too few for a pass. Of 6 processes that grew the metal, it grew it in 3, but all of those are just old cases with one more dose. In 6 that grew an oxide or a nitride, it grew no metal, but nothing else either. For 7 precursors, its temperatures of decomposition were a mean 219 K from the published ones (42% of the absolute temperature; +162 K with its sign), or 120 K (23%; +40 K) if their carbon can become graphite, against 85 K for guessing their median. Many of the published ones are only upper bounds, and one is disputed. On the old cases, which are no test of the changes, it grew the metal in 19 of the 24 that did (RPBE in 4, and rev-vdW-DF2 in 2 if every adsorbate crowds every other), and wrongly in 3 of the 11 that didn't. It was off by 78 K (16%; +58 K) in 18 lowest reported temperatures of growth, against 47 K for guessing, and by 267 K (50%; +255 K) in 8 of decomposition, or 126 K (24%; +37 K) with graphite, against 86 K. Temperatures outside 50 to 650 °C count as those ends, and without graphite 9 of the 15 precursors didn't decompose below 650 °C. Most of the processes that grew the metal burn the ligands of Ru, Rh or Ir, and none confirms the model's growth from a chloride, or of a silicide or an aluminide.", "Against the tabulated enthalpies of 26 whole reactions of 12 precursors (halides, carbonyls and RuO₄), for each molecule of precursor, the mean absolute error was 1.57 eV (47% of the mean size) in rev-vdW-DF2, 1.59 (47%) in r²SCAN+rVV10, 1.94 (57%) in optB88-vdW and 1.76 (52%) in RPBE. Every one was too far uphill in every method, so the methods' spread doesn't show this error. VASP repeated three of them in all but RPBE, and was a further 0.05 to 0.36 eV uphill (2% to 13% of the error). In rev-vdW-DF2, 93 differences between them of over 0.3 eV (5.1 on average) were 15% off, and 95% had the right sign. So rev-vdW-DF2 missed our pass mark (0.5 eV and 15%). For 3 that burn two precursors' ligands, the mean absolute error was 5.53 eV (8.9% of the mean size) in rev-vdW-DF2, 4.46 (7.1%) in r²SCAN+rVV10, 5.67 (9.1%) in optB88-vdW and 4.88 (7.8%) in RPBE. So rev-vdW-DF2 missed our pass mark (the same).", "Against 15 barriers of small molecules on Ru, Rh, Ir and NiAl, derived from measurements (three are those of functionals that match molecular beams, one of them RPBE), the mean absolute error was 0.41 eV (46% of the mean size) in rev-vdW-DF2, 0.50 (55%) in r²SCAN+rVV10, 0.35 (39%) in optB88-vdW and 0.16 (18%) in RPBE. On average rev-vdW-DF2 put the 7 from the gas 0.56 eV (77%) too low, the 5 splittings on the surface 0.29 eV (31%) too low and the 3 recombinations 0.28 eV (22%) too high. In rev-vdW-DF2, 29 differences between them of over 0.2 eV (0.87 on average) were 58% off, and 86% had the right sign. So rev-vdW-DF2 missed our pass mark (0.2 eV and 25%, with differences under 50% off and 85% right in sign). RPBE met it. Trends between faces are barely tested. No measured case had a halogen, a precursor or a large ligand, or was on Mo or a silicide.", "Against 9 binding energies of H, O and small molecules on Ru, Rh and Ir, derived from measurements, the mean absolute error was 0.33 eV (29% of the mean size) in rev-vdW-DF2, 0.49 (43%) in r²SCAN+rVV10, 0.33 (29%) in optB88-vdW and 0.29 (25%) in RPBE. In rev-vdW-DF2, all of them were too strong. RPBE's error is mostly that of NH₃ and two alkanes, which it binds too weakly or not at all. In rev-vdW-DF2, 7 differences between them of over 0.2 eV (0.61 on average) were 25% off, and 100% had the right sign. So rev-vdW-DF2 missed our pass mark (0.2 eV and 25%, with differences under 50% off and 85% right in sign). Trends between faces are barely tested. No measured case had a halogen, a precursor or a large ligand, or was on Mo or a compound."], "this_network": {"fragments": 84, "steps": {"with a saddle": 116, "with an estimated top": 4}, "layers": 13}, "how_steps_are_given": "Each functional's list is the reaction energy and the barrier (electronic, in eV), and log10 of the rate constant per second at 200, 300 and 400 °C. All are for the bare face, and count from reactants that lie apart, so crowding changes them. A rate is the constant times each reactant's coverage, and a landing's is for one site at its dose's pressure. The bonds and the prefactor are rev-vdW-DF2's, and the prefactor goes with the electronic barrier at 300 °C. The lists of fastest steps rank only scissions, chosen transfers and desorption, and not additions or most other reverse steps, which may be faster.", "cycle": {"simulation": "rev-vdW-DF2's at 400 °C", "outcome": "self-limited growth", "its last cycle's balance for each Ru atom, to two figures, without traces but with side reactions, which an endless supply of gas can make huge": "Ru(CH2CHCH2)2(cod)(g) + 120 N2H4(g) → Ru(s) + 11 NHNH(g) + 14 HCN(g) + 240 H2(g) + 110 N2(g)", "route": "One closed route along that cycle's net flows, for one unit of Ru. Others run beside it, so its net reaction needn't be the balance.", "net": {"reaction": "Ru(CH2CHCH2)2(cod)(g) + 7 N2H4(g) → Ru(s) + 14 HCN(g) + 18 H2(g)", "electronic energy, and free energy at 200, 300 and 400 °C with each gas at 1 bar, in eV": {"rev-vdW-DF2": [17.08, -4.11, -7.52, -10.98], "r²SCAN+rVV10": [19.61, -1.58, -4.99, -8.44], "optB88-vdW": [15.68, -5.51, -8.92, -12.38], "RPBE": [13.6, -7.59, -11.0, -14.46]}, "agreement": "The functionals agree on the sign at 300 °C, where they differ by up to 6.01 eV, or 74% of its mean size.", "by_other_methods": {"about": "Enthalpy at 298 K, partly from measurement. The gases and the solid's free atoms are in each method, in Gaussians, with rev-vdW-DF2's vibrations. The atoms condense by their elements' measured enthalpies of sublimation (CRC Handbook, 2000), and a compound forms from its elements in rev-vdW-DF2. It has no spin–orbit coupling, whose lowering of a heavy atom would put deposition further downhill. No rate or simulation uses it. Against the tabulated enthalpies of 12 reductions of gaseous halides and oxides by H₂, the mean absolute error was 0.46 eV (20% of the mean size) in ωB97M-V, 0.55 (23%) in ωB97M(2) and 0.35 (15%) in CCSD(T). So ωB97M-V missed our pass mark (0.5 eV and 15%). On the 26 reactions by which the slabs' methods were checked, the mean absolute error was 0.72 eV (21% of the mean size) in ωB97M-V, 0.85 (25%) in ωB97M(2) and 0.32 (9.4%) in CCSD(T). On the 3 that burn ligands, the mean absolute error was 1.68 eV (2.7% of the mean size) in ωB97M-V, 1.68 (2.7%) in ωB97M(2) and 0.32 (2.1%) in CCSD(T) (on the 1 that gave a value). No scored case had Rh or Ir.", "enthalpy_at_25_°C_eV": {"CCSD(T)": 9.86, "ωB97M-V": 11.56, "ωB97M(2)": 11.01}}}, "doses": [{"dose": "Ru(CH2CHCH2)2(cod)", "sum": "Ru(CH2CHCH2)2(cod)(g) → Ru(s) + 7/2 CCHCHC* + 15/2 H2(g)", "steps": [{"step": "Ru(CH2CHCH2)2(cod)(g) → Ru(CH2CHCH2)2(cod)*", "rev-vdW-DF2": [-1.47, 0.0, 3.7, 3.6, 3.6], "r²SCAN+rVV10": [-1.88, 0.0, 3.7, 3.6, 3.6], "optB88-vdW": [-1.45, 0.0, 3.7, 3.6, 3.6], "RPBE": [0.48, 0.48, -5.5, -4.6, -4.0]}, {"step": "Ru(CH2CHCH2)2(cod)* → Ru(CH2CHCH2)(CH2CCH2)(cod)* + H*", "times": "1/2", "rev-vdW-DF2": [-2.12, 0.35, 11.9, 12.1, 12.3], "r²SCAN+rVV10": [-2.43, 0.32, 12.2, 12.4, 12.5], "optB88-vdW": [-1.65, 0.52, 10.1, 10.6, 11.0], "RPBE": [-0.76, 1.12, 3.8, 5.4, 6.5], "bonds_at_the_saddle": "C–H 1.38 Å", "log10_prefactor": 15.2}, {"step": "Ru(CH2CHCH2)2(cod)* → Ru(CH2CHCH2)(CH2CHCH)(cod)* + H*", "times": "1/2", "rev-vdW-DF2": [-2.58, 0.21, 11.8, 12.0, 12.2], "r²SCAN+rVV10": [-2.92, 0.23, 11.6, 11.8, 12.0], "optB88-vdW": [-2.2, 0.25, 11.3, 11.6, 11.8], "RPBE": [-1.27, 0.24, 11.5, 11.7, 11.9], "bonds_at_the_saddle": "C–H 1.54 Å", "log10_prefactor": 13.8}, {"step": "Ru(CH2CHCH2)(CH2CCH2)(cod)* → Ru(CH2CHCH2)(cod)* + CH2CCH2*", "times": "1/2", "rev-vdW-DF2": [-0.38, 0.45, 7.4, 8.4, 9.1], "r²SCAN+rVV10": [-0.39, 0.52, 6.7, 7.8, 8.6], "optB88-vdW": [-0.46, 0.32, 8.9, 9.6, 10.1], "RPBE": [-0.69, 0.3, 9.0, 9.7, 10.2], "bonds_at_the_saddle": "Ru–C 3.10 Å", "log10_prefactor": 12.4}, {"step": "Ru(CH2CHCH2)(CH2CHCH)(cod)* → Ru(CH2CHCH2)(cod)* + CH2CHCH*", "times": "1/2", "rev-vdW-DF2": [-0.14, 0.71, 6.0, 7.4, 8.3], "r²SCAN+rVV10": [-0.21, 0.73, 5.7, 7.2, 8.2], "optB88-vdW": [-0.05, 0.67, 6.4, 7.7, 8.6], "RPBE": [-0.31, 0.48, 8.5, 9.4, 10.1], "bonds_at_the_saddle": "Ru–C 2.96 Å", "log10_prefactor": 13.6}, {"step": "Ru(CH2CHCH2)(cod)* → Ru(cod)* + CH2CHCH2*", "rev-vdW-DF2": [-0.22, 0.23, 11.2, 11.7, 12.0], "r²SCAN+rVV10": [-0.25, 0.27, 10.8, 11.3, 11.7], "optB88-vdW": [-0.23, 0.16, 12.0, 12.3, 12.5], "RPBE": [-0.41, 0.08, 12.8, 13.0, 13.1], "bonds_at_the_saddle": "Ru–C 3.07 Å", "log10_prefactor": 13.7}, {"step": "Ru(cod)* → Ru(cyclo[CCH2CH2CHCHCH2CH2CH])* + H*", "rev-vdW-DF2": [-0.49, 0.21, 11.7, 11.9, 12.0], "r²SCAN+rVV10": [-0.56, 0.21, 11.7, 11.9, 12.0], "optB88-vdW": [-0.36, 0.32, 10.6, 11.0, 11.2], "RPBE": [-0.09, 0.35, 10.3, 10.7, 11.0], "bonds_at_the_saddle": "C–H 1.53 Å", "log10_prefactor": 13.7}, {"step": "Ru(cyclo[CCH2CH2CHCHCH2CH2CH])* → Ru* + cyclo[CCH2CH2CHCHCH2CH2CH]*", "note": "Its top isn't a converged saddle, but is held where a learned potential's was.", "rev-vdW-DF2": [-0.08, 1.02, 2.7, 4.5, 5.8], "r²SCAN+rVV10": [-0.18, 1.01, 2.8, 4.5, 5.8], "optB88-vdW": [0.08, 1.02, 2.7, 4.5, 5.8], "RPBE": [0.38, 1.38, -1.1, 1.3, 3.1], "log10_prefactor": 13.4}, {"step": "cyclo[CCH2CH2CHCHCH2CH2CH]* → cyclo[CCCH2CH2CHCHCH2CH2]* + H*", "rev-vdW-DF2": [-0.56, 0.07, 13.0, 13.1, 13.1], "r²SCAN+rVV10": [-0.59, 0.08, 13.0, 13.1, 13.1], "optB88-vdW": [-0.55, 0.08, 13.0, 13.1, 13.1], "RPBE": [-0.55, 0.06, 13.0, 13.1, 13.1], "bonds_at_the_saddle": "C–H 1.49 Å", "log10_prefactor": 13.7}, {"step": "cyclo[CCCH2CH2CHCHCH2CH2]* → cyclo[CCCH2CH2CHCHCH2CH]* + H*", "rev-vdW-DF2": [-0.34, 0.29, 11.2, 11.5, 11.8], "r²SCAN+rVV10": [-0.36, 0.3, 11.1, 11.4, 11.7], "optB88-vdW": [-0.2, 0.44, 9.6, 10.2, 10.7], "RPBE": [-0.14, 0.49, 9.1, 9.8, 10.3], "bonds_at_the_saddle": "C–H 1.57 Å", "log10_prefactor": 14.1}, {"step": "cyclo[CCCH2CH2CHCHCH2CH]* → cyclo[CCCH2CH2CCHCH2CH]* + H*", "rev-vdW-DF2": [-0.15, 0.31, 11.0, 11.4, 11.7], "r²SCAN+rVV10": [-0.15, 0.32, 10.8, 11.3, 11.6], "optB88-vdW": [-0.11, 0.34, 10.6, 11.1, 11.4], "RPBE": [-0.08, 0.37, 10.3, 10.9, 11.2], "bonds_at_the_saddle": "C–H 1.64 Å", "log10_prefactor": 14.1}, {"step": "cyclo[CCCH2CH2CCHCH2CH]* → cyclo[CCCH2CH2CCCH2CH]* + H*", "rev-vdW-DF2": [-0.38, 0.26, 11.3, 11.7, 11.9], "r²SCAN+rVV10": [-0.47, 0.22, 11.8, 12.1, 12.3], "optB88-vdW": [-0.32, 0.32, 10.7, 11.2, 11.5], "RPBE": [-0.32, 0.32, 10.8, 11.2, 11.5], "bonds_at_the_saddle": "C–H 1.50 Å", "log10_prefactor": 14.0}, {"step": "cyclo[CCCH2CH2CCCH2CH]* → CCH2CH2CCCH2CHC*", "rev-vdW-DF2": [-0.95, 0.44, 8.4, 9.2, 9.7], "r²SCAN+rVV10": [-1.05, 0.43, 8.5, 9.3, 9.8], "optB88-vdW": [-0.97, 0.46, 8.2, 9.0, 9.6], "RPBE": [-1.09, 0.41, 8.7, 9.4, 9.9], "bonds_at_the_saddle": "C–C 1.92 Å", "log10_prefactor": 13.0}, {"step": "CCH2CH2CCCH2CHC* → CCH2CH2CCCHCHC* + H*", "rev-vdW-DF2": [-0.16, 0.68, 7.8, 8.8, 9.5], "r²SCAN+rVV10": [-0.22, 0.69, 7.8, 8.8, 9.5], "optB88-vdW": [-0.06, 0.84, 6.2, 7.4, 8.4], "RPBE": [-0.02, 0.82, 6.4, 7.6, 8.5], "bonds_at_the_saddle": "C–H 1.55 Å", "log10_prefactor": 14.8}, {"step": "CCH2CH2CCCHCHC* → CCHCH2CCCHCHC* + H*", "rev-vdW-DF2": [-0.14, 0.5, 8.7, 9.5, 10.0], "r²SCAN+rVV10": [-0.2, 0.46, 9.1, 9.8, 10.3], "optB88-vdW": [-0.07, 0.58, 7.8, 8.8, 9.4], "RPBE": [0.02, 0.67, 6.9, 8.0, 8.7], "bonds_at_the_saddle": "C–H 1.56 Å", "log10_prefactor": 13.9}, {"step": "CCHCH2CCCHCHC* → CCH2CHC* + CCHCHC*", "rev-vdW-DF2": [-0.5, 0.86, 4.6, 6.2, 7.2], "r²SCAN+rVV10": [-0.59, 0.9, 4.2, 5.8, 6.9], "optB88-vdW": [-0.45, 0.92, 4.1, 5.7, 6.8], "RPBE": [-0.54, 0.88, 4.4, 6.0, 7.0], "bonds_at_the_saddle": "C–C 1.90 Å", "log10_prefactor": 13.7}, {"step": "CCH2CHC* → CCHCHC* + H*", "rev-vdW-DF2": [-0.41, 0.36, 10.3, 10.8, 11.1], "r²SCAN+rVV10": [-0.47, 0.34, 10.6, 11.0, 11.3], "optB88-vdW": [-0.33, 0.46, 9.3, 9.9, 10.4], "RPBE": [-0.29, 0.48, 9.1, 9.8, 10.3], "bonds_at_the_saddle": "C–H 1.50 Å", "log10_prefactor": 14.0}, {"step": "CH2CHCH2* → CH2CHCH* + H*", "rev-vdW-DF2": [-0.32, 0.31, 10.7, 11.1, 11.4], "r²SCAN+rVV10": [-0.4, 0.27, 11.1, 11.4, 11.7], "optB88-vdW": [-0.25, 0.38, 10.0, 10.5, 10.9], "RPBE": [-0.26, 0.36, 10.2, 10.7, 11.0], "bonds_at_the_saddle": "C–H 1.56 Å", "log10_prefactor": 13.8}, {"step": "CH2CCH2* → CH2CCH* + H*", "times": "1/2", "rev-vdW-DF2": [-0.5, 0.41, 9.6, 10.2, 10.7], "r²SCAN+rVV10": [-0.56, 0.44, 9.4, 10.0, 10.5], "optB88-vdW": [-0.38, 0.46, 9.1, 9.8, 10.3], "RPBE": [-0.44, 0.44, 9.3, 10.0, 10.4], "bonds_at_the_saddle": "C–H 1.62 Å", "log10_prefactor": 13.8}, {"step": "CH2CHCH* → CH2CHC* + H*", "times": "3/2", "rev-vdW-DF2": [-0.35, 0.23, 11.4, 11.7, 11.9], "r²SCAN+rVV10": [-0.4, 0.23, 11.4, 11.7, 12.0], "optB88-vdW": [-0.33, 0.25, 11.2, 11.5, 11.8], "RPBE": [-0.34, 0.23, 11.4, 11.7, 11.9], "bonds_at_the_saddle": "C–H 1.57 Å", "log10_prefactor": 13.8}, {"step": "CH2CCH* → CH2C* + CH*", "times": "1/2", "rev-vdW-DF2": [-0.5, 0.78, 4.8, 6.2, 7.2], "r²SCAN+rVV10": [-0.6, 0.8, 4.5, 6.0, 7.0], "optB88-vdW": [-0.54, 0.76, 5.0, 6.4, 7.4], "RPBE": [-0.48, 0.77, 4.9, 6.3, 7.3], "bonds_at_the_saddle": "C–C 2.04 Å", "log10_prefactor": 13.1}, {"step": "CH2CHC* → CHCHC* + H*", "times": "3/2", "rev-vdW-DF2": [-0.23, 0.33, 10.7, 11.1, 11.4], "r²SCAN+rVV10": [-0.26, 0.33, 10.7, 11.1, 11.4], "optB88-vdW": [-0.18, 0.38, 10.1, 10.7, 11.0], "RPBE": [-0.17, 0.38, 10.1, 10.7, 11.1], "bonds_at_the_saddle": "C–H 1.59 Å", "log10_prefactor": 14.0}, {"step": "CH2C* → CHC* + H*", "times": "1/2", "rev-vdW-DF2": [-0.1, 0.81, 6.2, 7.5, 8.4], "r²SCAN+rVV10": [-0.18, 0.77, 6.6, 7.8, 8.7], "optB88-vdW": [0.03, 0.94, 4.8, 6.3, 7.4], "RPBE": [0.05, 0.93, 4.9, 6.4, 7.4], "bonds_at_the_saddle": "C–H 1.48 Å", "log10_prefactor": 14.6}, {"step": "CHC* → CH* + C*", "times": "1/2", "rev-vdW-DF2": [-0.3, 1.04, 2.1, 3.9, 5.3], "r²SCAN+rVV10": [-0.41, 1.07, 1.8, 3.7, 5.1], "optB88-vdW": [-0.32, 1.03, 2.2, 4.0, 5.4], "RPBE": [-0.26, 1.05, 2.0, 3.9, 5.2], "bonds_at_the_saddle": "C–C 2.12 Å", "log10_prefactor": 13.1}, {"step": "CH* → C* + H*", "rev-vdW-DF2": [0.05, 0.84, 5.2, 6.6, 7.6], "r²SCAN+rVV10": [-0.04, 0.82, 5.4, 6.8, 7.8], "optB88-vdW": [0.11, 0.9, 4.6, 6.1, 7.2], "RPBE": [0.12, 0.9, 4.7, 6.2, 7.2], "bonds_at_the_saddle": "C–H 1.62 Å", "log10_prefactor": 14.1}, {"step": "CHCHC* + C* → CCHCHC*", "times": "3/2", "rev-vdW-DF2": [-0.28, 1.02, 2.0, 3.9, 5.3], "r²SCAN+rVV10": [-0.14, 1.16, 0.5, 2.7, 4.2], "optB88-vdW": [-0.3, 1.04, 1.8, 3.8, 5.1], "RPBE": [-0.34, 1.01, 2.1, 4.0, 5.4], "bonds_at_the_saddle": "C–C 2.00 Å", "log10_prefactor": 12.9}, {"step": "2 H* → H2*, with no saddle by assumption", "times": "15/2", "note": "Many starts of H2* fell apart as they relaxed on the learned potential PET-MAD, so the simulation lets it split and rejoin with no saddle, beside any path that has one. DFT didn't test that.", "reaction_energy_eV": {"rev-vdW-DF2": 0.71, "r²SCAN+rVV10": 0.77, "optB88-vdW": 0.67, "RPBE": 0.66}}, {"step": "H2* → H2(g)", "times": "15/2", "rev-vdW-DF2": [0.52, 0.52, 9.1, 9.9, 10.5], "r²SCAN+rVV10": [0.69, 0.69, 7.3, 8.5, 9.3], "optB88-vdW": [0.44, 0.44, 9.9, 10.6, 11.1], "RPBE": [0.28, 0.28, 11.6, 12.0, 12.3], "log10_prefactor": 14.5}, {"step": "Ru* → Ru(s)", "reaction_energy_eV": {"rev-vdW-DF2": -1.34, "r²SCAN+rVV10": -1.37, "optB88-vdW": -1.26, "RPBE": -1.24}}]}, {"dose": "N2H4", "sum": "7/2 CCHCHC* + 7 N2H4(g) → 14 HCN(g) + 21/2 H2(g)", "steps": [{"step": "CCHCHC* → CHCHC* + C*", "times": "7/2", "rev-vdW-DF2": [0.28, 1.3, -0.4, 1.9, 3.6], "r²SCAN+rVV10": [0.14, 1.3, -0.4, 2.0, 3.6], "optB88-vdW": [0.3, 1.33, -0.7, 1.7, 3.4], "RPBE": [0.34, 1.35, -1.0, 1.5, 3.2], "bonds_at_the_saddle": "C–C 2.00 Å", "log10_prefactor": 13.4}, {"step": "N2H4(g) → N2H4*", "times": "7", "rev-vdW-DF2": [-1.74, 0.0, 5.2, 5.1, 5.1], "r²SCAN+rVV10": [-1.91, 0.0, 5.2, 5.1, 5.1], "optB88-vdW": [-1.68, 0.0, 5.2, 5.1, 5.1], "RPBE": [-0.78, 0.0, 5.2, 5.1, 5.1]}, {"step": "CHCHC* → CCHC* + H*", "times": "7/2", "rev-vdW-DF2": [0.09, 0.65, 7.6, 8.6, 9.3], "r²SCAN+rVV10": [0.06, 0.66, 7.5, 8.5, 9.2], "optB88-vdW": [0.17, 0.73, 6.7, 7.9, 8.7], "RPBE": [0.14, 0.7, 7.0, 8.1, 8.9], "bonds_at_the_saddle": "C–H 1.67 Å", "log10_prefactor": 14.3}, {"step": "CCHC* → CHC* + C*", "times": "7/2", "rev-vdW-DF2": [-0.33, 0.91, 4.3, 5.9, 7.1], "r²SCAN+rVV10": [-0.47, 0.86, 4.7, 6.3, 7.4], "optB88-vdW": [-0.3, 0.95, 3.9, 5.6, 6.8], "RPBE": [-0.27, 0.96, 3.7, 5.5, 6.7], "bonds_at_the_saddle": "C–C 1.90 Å", "log10_prefactor": 13.9}, {"step": "N2H4* → 2 NH2*", "times": "7", "rev-vdW-DF2": [-1.65, 0.31, 10.5, 11.0, 11.3], "r²SCAN+rVV10": [-1.76, 0.4, 9.5, 10.2, 10.6], "optB88-vdW": [-1.67, 0.26, 11.0, 11.4, 11.7], "RPBE": [-1.59, 0.29, 10.7, 11.1, 11.4], "bonds_at_the_saddle": "N–N 1.89 Å", "log10_prefactor": 13.7}, {"step": "CHC* → CH* + C*", "times": "7/2", "values": "as above"}, {"step": "NH2* → NH* + H*", "times": "14", "rev-vdW-DF2": [-0.68, 0.69, 7.2, 8.2, 9.0], "r²SCAN+rVV10": [-0.77, 0.69, 7.2, 8.2, 9.0], "optB88-vdW": [-0.62, 0.75, 6.6, 7.7, 8.5], "RPBE": [-0.55, 0.79, 6.1, 7.3, 8.2], "bonds_at_the_saddle": "N–H 1.36 Å", "log10_prefactor": 14.3}, {"step": "CH* → C* + H*", "times": "7/2", "values": "as above"}, {"step": "NH* → H* + N*", "times": "14", "rev-vdW-DF2": [-0.18, 1.07, 3.3, 5.1, 6.3], "r²SCAN+rVV10": [-0.25, 1.1, 3.0, 4.8, 6.1], "optB88-vdW": [-0.13, 1.12, 2.9, 4.7, 6.0], "RPBE": [-0.15, 1.09, 3.2, 5.0, 6.2], "bonds_at_the_saddle": "N–H 1.44 Å", "log10_prefactor": 14.5}, {"step": "C* + N* → CN*", "times": "14", "rev-vdW-DF2": [0.95, 2.32, -10.8, -6.6, -3.6], "r²SCAN+rVV10": [1.06, 2.52, -13.0, -8.4, -5.1], "optB88-vdW": [0.9, 2.32, -10.9, -6.6, -3.6], "RPBE": [0.79, 2.24, -10.0, -5.8, -2.9], "bonds_at_the_saddle": "C–N 1.90 Å", "log10_prefactor": 13.8}, {"step": "CN* + H* → HCN*", "times": "14", "rev-vdW-DF2": [0.1, 0.85, 4.3, 5.9, 7.0], "r²SCAN+rVV10": [0.2, 0.9, 3.7, 5.4, 6.6], "optB88-vdW": [0.11, 0.86, 4.2, 5.8, 6.9], "RPBE": [0.16, 0.84, 4.4, 6.0, 7.1], "bonds_at_the_saddle": "C–H 1.47 Å", "log10_prefactor": 13.4}, {"step": "HCN* → HCN(g)", "times": "14", "rev-vdW-DF2": [2.05, 2.05, -4.6, -0.9, 1.7], "r²SCAN+rVV10": [2.3, 2.3, -7.3, -3.1, -0.2], "optB88-vdW": [1.86, 1.86, -2.7, 0.7, 3.1], "RPBE": [1.21, 1.21, 4.3, 6.4, 8.0], "log10_prefactor": 17.1}, {"step": "2 H* → H2*, with no saddle by assumption", "times": "21/2", "values": "as above"}, {"step": "H2* → H2(g)", "times": "21/2", "values": "as above"}]}]}, "competing_reactions": {"fastest_steps_of_each_reactant_and_ligand": {"Ru(CH2CHCH2)2(cod)*": [{"step": "Ru(CH2CHCH2)2(cod)* → Ru(CH2CHCH2)(CH2CCH2)(cod)* + H*", "values": "as above"}, {"step": "Ru(CH2CHCH2)2(cod)* → Ru(CH2CHCH2)(CH2CHCH)(cod)* + H*", "values": "as above"}, {"step": "Ru(CH2CHCH2)2(cod)* → Ru(CH2CHCH2)(cod)* + CH2CHCH2*", "note": "Its top isn't a converged saddle, but is held where a learned potential's was.", "rev-vdW-DF2": [-2.39, 0.43, 9.5, 10.2, 10.7], "r²SCAN+rVV10": [-2.73, 0.46, 9.3, 10.0, 10.5], "optB88-vdW": [-2.0, 0.44, 9.5, 10.2, 10.7], "RPBE": [-1.31, 0.44, 9.5, 10.2, 10.7], "log10_prefactor": 14.0}, {"step": "Ru(CH2CHCH2)2(cod)* → Ru(CH2CHCH2)2(cod)(g)", "rev-vdW-DF2": [1.47, 1.47, 1.4, 4.2, 6.1], "r²SCAN+rVV10": [1.88, 1.88, -3.0, 0.6, 3.0], "optB88-vdW": [1.45, 1.45, 1.6, 4.3, 6.2], "RPBE": [-0.48, 0.0, 13.0, 13.1, 13.1], "log10_prefactor": 17.1}], "N2H4*": [{"step": "N2H4* → 2 NH2*", "values": "as above"}, {"step": "N2H4* → NH2NH* + H*", "rev-vdW-DF2": [-0.74, 0.86, 6.3, 7.6, 8.4], "r²SCAN+rVV10": [-0.81, 0.93, 5.6, 7.0, 7.9], "optB88-vdW": [-0.68, 0.9, 5.9, 7.2, 8.2], "RPBE": [-0.61, 0.92, 5.7, 7.1, 8.0], "bonds_at_the_saddle": "N–H 1.53 Å", "log10_prefactor": 15.1}, {"step": "N2H4* → N2H4(g)", "rev-vdW-DF2": [1.74, 1.74, -0.6, 2.4, 4.5], "r²SCAN+rVV10": [1.91, 1.91, -2.5, 0.9, 3.2], "optB88-vdW": [1.68, 1.68, 0.0, 2.9, 5.0], "RPBE": [0.78, 0.78, 9.5, 10.8, 11.7], "log10_prefactor": 17.7}], "CH2CHCH2*": [{"step": "CH2CHCH2* → CH2CHCH* + H*", "values": "as above"}, {"step": "CH2CHCH2* → CH2CCH2* + H*", "rev-vdW-DF2": [-0.11, 0.4, 9.6, 10.3, 10.7], "r²SCAN+rVV10": [-0.1, 0.45, 9.2, 9.9, 10.4], "optB88-vdW": [-0.12, 0.36, 10.1, 10.7, 11.1], "RPBE": [-0.14, 0.32, 10.5, 11.0, 11.3], "bonds_at_the_saddle": "C–H 1.62 Å", "log10_prefactor": 13.8}], "cod*": [{"step": "cod* → cyclo[CCH2CH2CHCHCH2CH2CH]* + H*", "rev-vdW-DF2": [-0.43, 0.15, 12.5, 12.6, 12.7], "r²SCAN+rVV10": [-0.47, 0.15, 12.5, 12.6, 12.7], "optB88-vdW": [-0.38, 0.2, 12.0, 12.2, 12.4], "RPBE": [-0.34, 0.22, 11.8, 12.0, 12.2], "bonds_at_the_saddle": "C–H 1.54 Å", "log10_prefactor": 14.0}, {"step": "cod* → cod(g)", "rev-vdW-DF2": [2.36, 2.36, -7.3, -2.7, 0.5], "r²SCAN+rVV10": [2.85, 2.85, -12.5, -7.0, -3.1], "optB88-vdW": [2.04, 2.04, -3.9, 0.2, 3.0], "RPBE": [0.11, 0.11, 13.0, 13.1, 13.1], "log10_prefactor": 18.1}]}, "the_precursor_alone": {"about": "One dose and purge of the precursor on the clean face at 400 °C, in rev-vdW-DF2's simulation.", "gases_given_off_less_taken_up_per_nm2": {"H2(g)": 9.4, "Ru(CH2CHCH2)2(cod)(g)": -1.2}, "left_on_each_nm2": {"CCHCHC*": 4.4}, "one_of_its_routes": "Ru(CH2CHCH2)2(cod)(g) → Ru(s) + 7/2 CCHCHC* + 15/2 H2(g)", "steps": [{"step": "Ru(CH2CHCH2)2(cod)(g) → Ru(CH2CHCH2)2(cod)*", "values": "as above"}, {"step": "Ru(CH2CHCH2)2(cod)* → Ru(CH2CHCH2)(CH2CCH2)(cod)* + H*", "times": "1/2", "values": "as above"}, {"step": "Ru(CH2CHCH2)2(cod)* → Ru(CH2CHCH2)(CH2CHCH)(cod)* + H*", "times": "1/2", "values": "as above"}, {"step": "Ru(CH2CHCH2)(CH2CCH2)(cod)* → Ru(CH2CHCH2)(cod)* + CH2CCH2*", "times": "1/2", "values": "as above"}, {"step": "Ru(CH2CHCH2)(CH2CHCH)(cod)* → Ru(CH2CHCH2)(cod)* + CH2CHCH*", "times": "1/2", "values": "as above"}, {"step": "Ru(CH2CHCH2)(cod)* → Ru(cod)* + CH2CHCH2*", "values": "as above"}, {"step": "Ru(cod)* → Ru(cyclo[CCH2CH2CHCHCH2CH2CH])* + H*", "values": "as above"}, {"step": "Ru(cyclo[CCH2CH2CHCHCH2CH2CH])* → Ru* + cyclo[CCH2CH2CHCHCH2CH2CH]*", "values": "as above"}, {"step": "cyclo[CCH2CH2CHCHCH2CH2CH]* → cyclo[CCCH2CH2CHCHCH2CH2]* + H*", "values": "as above"}, {"step": "cyclo[CCCH2CH2CHCHCH2CH2]* → cyclo[CCCH2CH2CHCHCH2CH]* + H*", "values": "as above"}, {"step": "cyclo[CCCH2CH2CHCHCH2CH]* → cyclo[CCCH2CH2CCHCH2CH]* + H*", "values": "as above"}, {"step": "cyclo[CCCH2CH2CCHCH2CH]* → cyclo[CCCH2CH2CCCH2CH]* + H*", "values": "as above"}, {"step": "cyclo[CCCH2CH2CCCH2CH]* → CCH2CH2CCCH2CHC*", "values": "as above"}, {"step": "CCH2CH2CCCH2CHC* → CCH2CH2CCCHCHC* + H*", "values": "as above"}, {"step": "CCH2CH2CCCHCHC* → CCHCH2CCCHCHC* + H*", "values": "as above"}, {"step": "CCHCH2CCCHCHC* → CCH2CHC* + CCHCHC*", "values": "as above"}, {"step": "CCH2CHC* → CCHCHC* + H*", "values": "as above"}, {"step": "CH2CHCH2* → CH2CHCH* + H*", "values": "as above"}, {"step": "CH2CCH2* → CH2CCH* + H*", "times": "1/2", "values": "as above"}, {"step": "CH2CHCH* → CH2CHC* + H*", "times": "3/2", "values": "as above"}, {"step": "CH2CCH* → CH2C* + CH*", "times": "1/2", "values": "as above"}, {"step": "CH2CHC* → CHCHC* + H*", "times": "3/2", "values": "as above"}, {"step": "CH2C* → CHC* + H*", "times": "1/2", "values": "as above"}, {"step": "CHC* → CH* + C*", "times": "1/2", "values": "as above"}, {"step": "CH* → C* + H*", "values": "as above"}, {"step": "CHCHC* + C* → CCHCHC*", "times": "3/2", "values": "as above"}, {"step": "2 H* → H2*, with no saddle by assumption", "times": "15/2", "values": "as above"}, {"step": "H2* → H2(g)", "times": "15/2", "values": "as above"}, {"step": "Ru* → Ru(s)", "values": "as above"}]}, "by_thermodynamics": {"about": "Each reactant's most favourable overall reaction by itself or with the film, whatever its rate, among the calculated solids and this network's gases, by rev-vdW-DF2's free energy at 300 °C.", "Ru(CH2CHCH2)2(cod)": {"reaction": "Ru(CH2CHCH2)2(cod)(g) → Ru(s) + 17/2 C(s) + 11/2 CH4(g)", "electronic energy, and free energy at 200, 300 and 400 °C with each gas at 1 bar, in eV": {"rev-vdW-DF2": [-6.22, -9.61, -10.24, -10.86], "r²SCAN+rVV10": [-6.38, -9.77, -10.4, -11.01], "optB88-vdW": [-6.31, -9.7, -10.33, -10.94], "RPBE": [-6.24, -9.63, -10.26, -10.87]}, "agreement": "The functionals agree on the sign at 300 °C, where they differ by up to 0.16 eV, or 2% of its mean size."}, "N2H4": {"reaction": "N2H4(g) → 2 H2(g) + N2(g)", "electronic energy, and free energy at 200, 300 and 400 °C with each gas at 1 bar, in eV": {"rev-vdW-DF2": [-0.21, -1.88, -2.13, -2.38], "r²SCAN+rVV10": [-0.06, -1.73, -1.98, -2.23], "optB88-vdW": [-0.34, -2.0, -2.25, -2.51], "RPBE": [-0.4, -2.07, -2.32, -2.57]}, "agreement": "The functionals agree on the sign at 300 °C, where they differ by up to 0.34 eV, or 16% of its mean size."}}, "decomposition_in_the_gas": {"method": "Single points in Gaussian bases in our DFT code, on PBE0-D3(BJ) structures, for the single steps that a search with the learned potential OrbMol-v2 found likeliest. Saddles have transition-state theory's rates, and bonds that break without one a ceiling, from rejoining at every collision. The rates are for 10 Pa of the vapour in 100 Pa of N2, and are forward ones alone, so less is lost where the products rejoin. Surfaces, chains and routes of several steps aren't counted, and can be far faster. Against 5 measured rates of silanes' and aluminium alkyls' eliminations at high pressure, the rates were off by a mean factor of 18.1 in ωB97M-V, 19.8 in PBE0-D3(BJ) and 86.0 in r²SCAN-D4. As free-energy barriers, in ωB97M-V, 8 differences between them of over 0.2 eV (0.68 on average) were 29% off, and 100% had the right sign. So ωB97M-V missed our pass mark (tenfold, with differences under 50% off and 85% right in sign). No transition metal's rate was checked, nor the slowing at low pressure. These rates aren't in the simulation.", "Ru(CH2CHCH2)2(cod)": {"fastest_at_400_°C": "Ru(CH2CHCH2)2(cod) → Ru(CH2CHCH2)2 + cod", "doubts": ["A cyclic diene can pass its hydrogens to the metal and on to another ligand, or lose them as H2, in several steps, which the total lacks.", "Some of these results are doubtful; see the notes after them."], "log10 of a ceiling on the calculated channels' forward rate per second at 200, 300 and 400 °C": {"ωB97M-V": [-3.5, 0.9, 3.9], "PBE0-D3(BJ)": [-3.3, 1.1, 4.2], "r²SCAN-D4": [-2.5, 1.7, 4.6], "ωB97M(2)": [-7.9, -2.9, 0.6], "CCSD(T)": [-6.0, -1.3, 2.0]}, "notes_on_the_results": {"doubts": ["ωB97M-V's energy of Ru(CH2CHCH2)2(cod) → Ru(CH2CHCH2)2 + cod is 29 kJ/mol below CCSD(T)'s 273 (both electronic), so the main value is unsure.", "The energy of Ru(CH2CHCH2)2(cod) → Ru(CH2CHCH2)2 + cod by ωB97M(2) lies 37 kJ/mol outside the other functionals' 244 to 254 (all electronic). Either side may be wrong."]}}, "N2H4": {"fastest_at_400_°C": "N2H4 → 2 NH2", "doubts": ["The total lacks N2H4 → NHNH + H2, which has no rate but may be faster."], "log10 of a ceiling on the calculated channels' forward rate per second at 200, 300 and 400 °C": {"ωB97M-V": [-16.7, -11.6, -8.0], "PBE0-D3(BJ)": [-16.1, -11.1, -7.6], "r²SCAN-D4": [-13.5, -9.0, -5.9], "ωB97M(2)": [-16.8, -11.7, -8.1], "CCSD(T)": [-15.6, -10.7, -7.3]}}}}, "simulated_growth": {"about": "Simulated every 25 °C. Growth is the metal's atoms a nm² in the last cycle, and counts from 0.15. It's unlimited, as in chemical vapour deposition, if it's over 30 or if a dose of the precursor by itself still deposits over a quarter as much after 200 to 1,900 s of it, on the shared steps, which lack any traps or routes that this cycle's add. That deposit may then still be changing, by tenfold or more. What one reactant deposits otherwise is named at about that share, and etching is a net loss of the metal. Such rates assume an endless supply of gas. Self-limited growth needn't be saturated, since the cycle may clear the residues that stop a reactant by itself. A window is where growth is self-limited, the metal's share of the deposit is within 9 at.% of the film's, the precursor doesn't go on depositing with its residues, and no foreign solid is named. One is named only if it's favoured at the end of every dose (in unlimited growth, of the precursor's), among the elements and the incomplete set of compounds, nearly all binary, that were calculated. The face also has to hold over one atom a nm² of each of its foreign elements, even if only in whole ligands, so a solid may be favoured within a window too. Of several, the one that gains most for each of its atoms is named, though another may be more stable. Where the cycles swing, and no solid passes that test in all of them, one that passes it in over half of them is named. All four functionals put every checked deposition from a halide, a carbonyl or RuO4 too far uphill, by about half of its enthalpy's mean size, so a lack of growth, or etching, may be false even where they agree.", "doubt": "The precursor's carbon has no sink in the model's main runs, so any that stays shuts the face, and limits the growth by assumption. A lack of deposition by the precursor alone, or a window's upper end, is therefore no sign that it's stable. In the other limit, if its carbon can also become graphite with no barrier, which may be too easy, the precursor alone first goes on depositing at 350 °C in rev-vdW-DF2. Only bare C atoms and chains become graphite, so any other fragments can jam the face, and delay that by over 100 K. At 325 °C in optB88-vdW the cycles don't settle, but swing, and their mean is given. Such swings need the model's uniform layer, and may not be real. Whether rev-vdW-DF2 has a window rests on which adsorbates are assumed to crowd each other.", "rev-vdW-DF2": {"outcomes": {"50 to 325 °C": "no growth of Ru, with solid C favoured", "350 °C": "self-limited growth, with solid C favoured", "375 to 650 °C": "self-limited growth"}, "°C": [100, 150, 200, 250, 300, 350, 400], "Ru in a cycle": [0, 0, 0, 0, 0, 0.81, 1.2], "Ru from the precursor alone, with no sink for its carbon": [0, 0, 0, 0, 0, 0, 0], "Ru from the precursor alone, if its residues can form solids, and its carbon graphite, with no barrier": [0.02, 0, 0, 0, 0, 2.2, 2.2], "C left in broken ligands by its first dose": [15, 17, 17, 18, 18, 18, 18], "at_325_°C_where_the_cycles_give_no_growth": {"left_on_each_nm2": {"N*": 7.8, "CCHCHC*": 4.4}, "most_limiting_step": "C* + N* → CN*, in the dose and purge of N2H4. Its barrier on the bare face is 2.32 eV. Made ten times faster both ways, it raises the growth a few cycles later from 0.00097 to 0.064, the most of 47 tried that pile up no residue. Over the last 20 of 200 more cycles the mean growth is 0.071 with that haste, and 0.00097 without."}}, "r²SCAN+rVV10": {"outcomes": {"50 to 375 °C": "no growth of Ru, with solid C favoured", "400 to 650 °C": "self-limited growth"}, "°C": [100, 150, 200, 250, 300, 350, 400], "Ru in a cycle": [0, 0, 0, 0, 0, 0, 1.2], "Ru from the precursor alone, with no sink for its carbon": [0, 0, 0, 0, 0, 0, 0], "Ru from the precursor alone, if its residues can form solids, and its carbon graphite, with no barrier": [0.0094, 0, 0, 0, 0, 0, 2.2], "C left in broken ligands by its first dose": [15, 17, 17, 17, 18, 18, 18], "at_375_°C_where_the_cycles_give_no_growth": {"left_on_each_nm2": {"N*": 7.8, "CCHCHC*": 4.4}, "most_limiting_step": "C* + N* → CN*, in the dose and purge of N2H4. Its barrier on the bare face is 2.52 eV. Made ten times faster both ways, it raises the growth a few cycles later from 0.0026 to 0.77, the most of 47 tried that pile up no residue. Over the last 20 of 200 more cycles the mean growth is 0.79 with that haste, and 0.0026 without."}}, "optB88-vdW": {"outcomes": {"50 to 325 °C": "no growth of Ru, with solid C favoured", "350 to 650 °C": "self-limited growth"}, "°C": [100, 150, 200, 250, 300, 350, 400], "Ru in a cycle": [0, 0, 0, 0, 0, 1.2, 1.2], "Ru from the precursor alone, with no sink for its carbon": [0, 0, 0, 0, 0, 0, 0], "Ru from the precursor alone, if its residues can form solids, and its carbon graphite, with no barrier": [0, 0, 0, 0, 0, 2.2, 2.3], "where_the_layer_swings_from_cycle_to_cycle_so_that_the_last_ones'_mean_is_given": "325 °C", "C left in broken ligands by its first dose": [16, 17, 17, 18, 18, 18, 18], "at_325_°C_where_the_cycles_give_no_growth": {"left_on_each_nm2": {"N*": 7.3, "CCHCHC*": 3.8, "CN*": 0.52, "C*": 0.14}}}, "RPBE": {"outcomes": {"50 to 650 °C": "no growth of Ru"}, "°C": [100, 150, 200, 250, 300, 350, 400], "Ru in a cycle": [0, 0, 0, 0, 0, 0, 0], "Ru from the precursor alone, with no sink for its carbon": [0, 0, 0, 0, 0, 0, 0], "Ru from the precursor alone, if its residues can form solids, and its carbon graphite, with no barrier": [0, 0, 0, 0, 0, 0, 0], "C left in broken ligands by its first dose": [0, 0, 0, 0, 0, 0, 0], "at_400_°C_where_the_cycles_give_no_growth": {"left_on_each_nm2": {"N*": 6.0}, "most_limiting_step": "Ru(CH2CHCH2)2(cod)* → Ru(CH2CHCH2)(CH2CHCH)(cod)* + H*, in the dose and purge of Ru(CH2CHCH2)2(cod). Its barrier on the bare face is 0.24 eV. Made ten times faster both ways, it raises the growth a few cycles later from 0.0002 to 0.0012, the most of 49 tried that pile up no residue. Over the last 20 of 200 more cycles the mean growth is 0.0012 with that haste, and 0.0002 without."}}, "rev-vdW-DF2, if every adsorbate crowds every other": {"50 to 475 °C": "no growth of Ru, with solid C favoured", "500 to 525 °C": "self-limited growth, with solid C favoured", "550 to 650 °C": "self-limited growth"}}, "one_simulated_cycle": {"about": "Cycle 3 of rev-vdW-DF2's simulation at 400 °C, on each nm². Only the largest amounts are given.", "doses": [{"dose": "Ru(CH2CHCH2)2(cod)", "gases_given_off_less_taken_up": {"H2(g)": 7.6, "HCN(g)": 4.4, "Ru(CH2CHCH2)2(cod)(g)": -1.2, "N2(g)": 0.11}, "left_after_its_purge": {"N*": 5.8, "CCHCHC*": 4.0, "C2*": 0.24, "C*": 0.17, "CN*": 0.11}}, {"dose": "N2H4", "gases_given_off_less_taken_up": {"H2(g)": 290, "N2H4(g)": -160, "N2(g)": 130, "NHNH(g)": 14, "HCN(g)": 13}, "left_after_its_purge": {"N*": 6.9, "CN*": 3.6}}]}, "simulated_window_up_to_400_°C": {"rev-vdW-DF2": "375 to 400 °C", "r²SCAN+rVV10": "400 °C", "optB88-vdW": "350 to 400 °C", "RPBE": "none", "agreement": "The functionals disagree on whether there is one.", "rev-vdW-DF2, if every adsorbate crowds every other": "none", "what the precursor's own deposition leaves of each window if its carbon can also become graphite with no barrier": {"rev-vdW-DF2": "none", "r²SCAN+rVV10": "none", "optB88-vdW": "none"}, "caveat": "Within rev-vdW-DF2's window, a long dose of the precursor by itself favours solid C. It might go on decomposing on that solid, which the model can't show, so a real window may end far lower.", "solids_within_a_cycle": "At 400 °C rev-vdW-DF2 favours solid C after Ru(CH2CHCH2)2(cod), by 0.83 eV an atom. The model keeps such atoms on top, for another dose to remove, so a real film may be less pure, or that solid.", "self-limited growth, without the window's other conditions": {"rev-vdW-DF2": "350 to 400 °C", "r²SCAN+rVV10": "400 °C", "optB88-vdW": "350 to 400 °C", "RPBE": "none"}}}